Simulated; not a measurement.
{"formula": "C15H14ClN", "space_group": "Cc", "property": "effective masses", "method": {"name": "r²SCAN+rVV10 without spin–orbit coupling or phonons, as the bare bands' conductivity masses, averaged over each edge's carriers at 300 K", "program": "The DFT code and BoltzTraP2 26.3.1"}, "notes": ["A carrier's mass is the harmonic mean over directions.", "The distance to the next band is the least at one k-point, among the states within 0.1 eV of the edge.", "A density-of-states mass gives the effective density of states at 300 K, and can lie under the conductivity mass where a band isn't parabolic.", "Values are capped at 50 mₑ. A heavier mass is only rough, and the interpolation's noise can make it far too light.", "Coordinates of k are in the reciprocal axes of the conventional cell.", "The remaining notes are on the crystal's structure and ground state.", "In a crystal of molecules, the gap in r²SCAN+rVV10 was typically 35 to 45% narrower than by G₀W₀ in our tests."], "values": {"electron_mass_mₑ": 29, "electron_masses_by_direction_mₑ": {"along [101]": 15, "along b": 30, "at 25° from [10−1]": "over 50"}, "electron_density_of_states_mass_mₑ": 16, "effective_density_of_conduction_states_at_300_K_per_cm3": 1.6e+21, "conduction_bottom_at": "zone-boundary point k = (0.5, 0.5, −0.5)", "distance_to_the_next_conduction_band_eV": 0.0, "hole_mass_mₑ": 3.0, "hole_masses_by_direction_mₑ": {"along b": 1.4, "at 16° from a": 5.2, "at 16° from the normal to the ab plane": 19}, "hole_density_of_states_mass_mₑ": 3.9, "effective_density_of_valence_states_at_300_K_per_cm3": 1.9e+20, "valence_top_at": "zone-boundary point k = (0, 1, 0)", "distance_to_the_next_valence_band_eV": 0.0}, "structure": {"cell": {"a": 7.14, "b": 15.029, "c": 11.407, "beta": 96.92}, "sites": [["C", "4a", 0, 0.0055, 0], ["C", "4a", 0.0014, 0.0866, 0.5132], ["C", "4a", 0.0379, 0.4532, 0.9154], ["C", "4a", 0.0474, 0.3651, 0.8799], ["C", "4a", 0.0707, 0.1464, 0.4228], ["C", "4a", 0.3618, 0.4749, 0.6792], ["C", "4a", 0.3656, 0.4337, 0.1961], ["C", "4a", 0.3835, 0.0089, 0.2201], ["C", "4a", 0.3941, 0.0968, 0.186], ["C", "4a", 0.4264, 0.3383, 0.5637], ["C", "4a", 0.43, 0.4372, 0.5811], ["C", "4a", 0.4358, 0.3771, 0.1146], ["C", "4a", 0.4567, 0.0152, 0.8343], ["C", "4a", 0.4765, 0.1609, 0.2652], ["C", "4a", 0.4887, 0.2541, 0.2325], ["H", "4a", 0.0519, 0.2015, 0.803], ["H", "4a", 0.0536, 0.0333, 0.9226], ["H", "4a", 0.0601, 0.1925, 0.1001], ["H", "4a", 0.0946, 0.4736, 1.0035], ["H", "4a", 0.112, 0.316, 0.942], ["H", "4a", 0.1269, 0.108, 0.3539], ["H", "4a", 0.1796, 0.1919, 0.4622], ["H", "4a", 0.3029, 0.4326, 0.7424], ["H", "4a", 0.3066, 0.4051, 0.2709], ["H", "4a", 0.3193, 0.0408, 0.6592], ["H", "4a", 0.3145, 0.3078, 0.6075], ["H", "4a", 0.3399, 0.1167, 0.0973], ["H", "4a", 0.4019, 0.3211, 0.4701], ["H", "4a", 0.4553, 0.3121, 0.8812], ["N", "4a", 0.4326, 0.2846, 0.1294], ["Cl", "4a", 0.4507, 0.1264, 0.8753]], "relaxed_in": "r²SCAN+rVV10", "starting_structure": "a measured one from the Crystallography Open Database"}, "ground_state": {"method": "r²SCAN+rVV10", "program": "dft", "energy_above_hull_meV_per_atom": 204, "magnetic_order": "none"}, "notes_on_the_results": {"notes": ["Electrons, whose edge lies at the zone-boundary point k = (0.5, 0.5, −0.5): 15.2 mₑ along [101], 30.0 along b and 180 at 25° from [10−1], with a harmonic mean of 28.6. Their density-of-states mass, with all bands and valleys, is 16.1 mₑ. At the edge's own wavevector, the next band lies 0.08 eV higher. Among the states within 0.1 eV of the edge, that vertical distance falls to zero."], "on_the_method": {"known_error": "We have no test on crystals of molecules or on bands as narrow as its electrons' and holes', whose masses depend strongly on the functional, and whose real carriers often hop as small polarons."}}, "run_times": {"this_property": ["r²SCAN+rVV10 single point with band energies, 5 runs (62 atoms, 16 k-points): from 20 s (bands at 33 k-points) to 2.8 min (bands at 320 k-points) on 16 vCPUs (Intel Xeon), summing to 9.0 min.", "BoltzTraP2, band interpolation and Boltzmann transport (62 atoms, 4 bands, 398 irreducible k-points): 3 s on 4 vCPUs (Intel Xeon).", "Together these used 2.4 vCPU-hours."]}}